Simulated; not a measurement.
{"formula": "Na2SbO(OH)5", "space_group": "P-1", "property": "Mössbauer parameters", "of": {"nucleus": "121Sb"}, "method": {"name": "r²SCAN", "program": "dft", "known_error": "In our tests its isomer shifts missed 16 measured ones by 0.5 mm/s on average, and its quadrupole couplings missed 83 measured ones of various elements, three of them Sb's, by 10% in the median."}, "notes": ["The parameters are for atoms at rest. Velocities are for the γ ray of 37.13 keV. The coupling is eQVzz, for the ground level's tabulated quadrupole moment Q of −543 mb (Stone, IAEA, INDC(NDS)-0833, 2021).", "The isomer shift is against InSb, from the density at the nucleus by a straight line that is fitted to the measured shifts of 16 sites. In our tests that line put InSb itself at +0.47 mm/s, and not at zero. How well it ranks similar crystals hasn't been tested.", "Spin–orbit coupling is left out, which can move the gradients at and beside Sb. In our tests it moved some heavy elements' by next to nothing, and Bi's in Bi₂Se₃ by over half.", "The remaining notes are on the crystal's structure and ground state.", "The gap in r²SCAN is typically 20 to 30% too narrow, by our tests."], "structure": {"cell": {"a": 5.116, "b": 6.099, "c": 8.855, "alpha": 84.32, "beta": 73.31, "gamma": 84.12}, "sites": [["Na", "2i", 0.1872, 0.2076, 0.4425], ["Na", "2i", 0.2695, 0.6879, 0.9507], ["Sb", "2i", 0.4767, 0.2411, 0.7337], ["O", "2i", 0.2003, 0.4305, 0.648], ["O", "2i", 0.2237, 0.2948, 0.9469], ["O", "2i", 0.2654, 0.9769, 0.7427], ["O", "2i", 0.2813, 0.9405, 0.1499], ["O", "2i", 0.288, 0.8177, 0.4724], ["O", "2i", 0.3483, 0.4873, 0.2453], ["H", "2i", 0.0838, 0.95, 0.2052], ["H", "2i", 0.1498, 0.5271, 0.2672], ["H", "2i", 0.2607, 0.173, 0.0213], ["H", "2i", 0.2658, 0.5686, 0.5847], ["H", "2i", 0.3002, 0.9165, 0.6375]], "relaxed_in": "r²SCAN", "starting_structure": "a guess, made by putting other elements into another crystal's structure, and relaxing or resizing it with learned potentials"}, "values": {"sites": {"Sb": {"isomer_shift_mm_per_s": 8.18, "quadrupole_coupling_mm_per_s": 4.86, "Vzz_1e21_V_per_m2": -11.1, "asymmetry": 0.25, "Vzz_axis": "towards a neighbouring O"}}}, "ground_state": {"method": "r²SCAN", "program": "dft", "energy_above_hull_meV_per_atom": 0, "magnetic_order": "none"}, "notes_on_the_results": {"notes": ["By Löwdin's projections, Sb's valence shell holds 0.99 s and 1.77 p electrons, of which the p orbital along the axis of Vzz holds 0.59 electrons, and the two across it 0.59 each on average. These counts move charge from anions to cations, so they compare only between sites with like neighbours, and to about 0.03 electron. In our tests an imbalance of under 0.2 electron followed the gradient poorly. In a few test crystals an s electron was worth about −19 mm/s of shift, and a p electron +1."]}, "run_times": {"this_property": ["r²SCAN single point with electric field gradients (28 atoms, 168 k-points): 18 s on 16 vCPUs (Intel Xeon).", "r²SCAN single point (28 atoms, 168 k-points): 37 s on 16 vCPUs (Intel Xeon).", "Together these used 15 vCPU-minutes."]}}